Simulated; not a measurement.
{"formula": "Ag2PdO2", "space_group": "Immm", "property": "vacancy", "of": {"defect": "Pd vacancy", "charge": 0}, "method": {"name": "r²SCAN supercell, relaxed in a fixed cell", "program": "dft", "known_error": "In 25 pure metals the vacancy's energy was 0.3 eV from the measured one on average and up to 1.1 eV off, and five vacancies other than O's in compounds with a gap were 0.2 to 1.1 eV too low; no alloy or metallic compound was checked, and of magnetic compounds only two oxides, whose O vacancies were 0.3 and 0.9 eV too high."}, "notes": ["It is in a supercell of 80 atoms that repeats every 10.9 Å.", "In the compound the chemical potential of Pd is at most its element's, and wherever it is lower, the vacancy costs less by as much.", "This functional tends to spread holes that may really be localised, with a distortion and a deep level, and no starting structure was made to localise a single one.", "Only the neutral defect was calculated, though in a crystal with a gap a charged one may cost less.", "The remaining notes are on the crystal's structure and ground state.", "r²SCAN puts Cu's and Ag's filled d levels too high, so such a compound's gap is typically 0.8 to 1.5 eV too narrow, and can close."], "caution": "Some of these results are doubtful; see the notes after them.", "structure": {"cell": {"a": 3.01, "b": 4.554, "c": 9.938}, "sites": [["Ag", "4i", 0, 0, 0.3576], ["Pd", "2a", 0, 0, 0], ["O", "4j", 0.5, 0, 0.1392]], "relaxed_in": "r²SCAN", "starting_structure": "a measured one from the Crystallography Open Database"}, "values": {"formation_energy_with_its_atom_put_in_its_element_eV": 1.65, "the_same_with_no_atom_moved_eV": 2.59, "element_as": "fcc Pd (space group Fm-3m, ferromagnetic in r²SCAN, unlike the real metal; the moments lower that metal by about 10 meV per Pd atom)", "change_of_net_moment_muB": 0.0}, "ground_state": {"method": "r²SCAN", "program": "dft", "energy_above_hull_meV_per_atom": 33, "magnetic_order": "none"}, "notes_on_the_results": {"notes": ["Relaxing moves the nearest atoms: 4 O by 0.24 Å outwards.", "The crystal's gap in r²SCAN is 0.26 eV, and the vacancy leaves 2.0 holes in the valence band or near it. Electrons or holes crowd the band of so small a cell, and an estimate of that, 0.16 eV, has been taken off the energy. Even so, the vacancy's energy can lie 0.5 eV from a lone one's.", "A learned potential (PET-OMat) gave DFT its first guess, and found no other low minimum by pushing the atoms around this vacancy. Two further starting structures for DFT had a new bond between two of the vacancy's anions. Those gave no clearly lower form. Also relaxed: the same site from a starting structure with bonded anions, 1.97 eV higher (its largest move is O's 0.77 Å and its shortest new contact is O–O at 1.46 Å)."]}, "run_times": {"this_property": ["The learned potential PET-OMat, relaxations of a supercell with a vacancy (79 atoms, 1 defect position): 54 s on 16 vCPUs (AMD EPYC).", "r²SCAN relaxation in a fixed cell, 4 runs (16 k-points): from 17 s (79 atoms, 5 steps) to 59 s (79 atoms, 10 steps) on 16 vCPUs (AMD EPYC), summing to 2.2 min.", "r²SCAN single point, 8 runs (79 atoms): from 24 s (16 k-points) to 2.5 min (16 k-points, spin-polarised) on 16 vCPUs, summing to 8.6 min.", "r²SCAN single point, 2 runs (5 atoms): 7 s (256 k-points) and 8 s (512 k-points) on 4 vCPUs.", "Together these used 3.1 vCPU-hours.", "Its runs, timed or not, include those on the perfect crystal, but not any shared ones behind its element's energy."]}}